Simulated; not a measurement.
{"formula": "Ti2Ir6B", "space_group": "P4/mmm", "property": "relaxed structure and formation energy", "method": {"name": "r²SCAN", "program": "our DFT code", "known_error": "On alloys and other crystals with few anions or none in our tests, it missed measured formation enthalpies by 0.05 eV per atom and volumes by 1.5% on average. Its competing phases and elements may have used any of our builds. Put on one zero, their energies agreed within 0.13 meV per atom in nine of ten, but about one magnetic run in fifty ended in another state."}, "notes": ["A learned potential took the relaxation's first steps, and DFT finished it. No distortion of lower symmetry was looked for, except any that an order of spins or orbitals brings, so the crystal may be unstable against one.", "The values with spin–orbit coupling rest on a further run, with no atom moved. All the others leave it out. In our tests on six compounds, our DFT code and VASP differed by 0.01 eV per atom on average in the coupling's effect on the formation energy.", "The hull is built from a list of measured and predicted phases of these elements, in the same method. Most of those were relaxed by a learned potential and then loosely by DFT, which in a few left the potential's cell as it was.", "In our tests the cohesive energies of 22 transition metals missed by 0.4 eV per atom on average, and a compound carries its elements' errors in proportion.", "The states at the Fermi level are averaged over about 0.1 eV.", "A label such as Ir1 counts that element's sites, in the structure's order.", "The formation energy is relative to ω-Ti (lower in r²SCAN than its usual form), fcc Ir and α-rhombohedral B."], "structure": {"cell": {"a": 3.996, "c": 7.785}, "sites": [["Ti", "2g", 0, 0, 0.2659], ["Ir", "2e", 0, 0.5, 0.5], ["Ir", "2f", 0, 0.5, 0], ["Ir", "2h", 0.5, 0.5, 0.2624], ["B", "1c", 0.5, 0.5, 0]], "relaxed_in": "r²SCAN", "before_relaxation": {"source": "a guess, made by putting other elements into another crystal's structure, and relaxing or resizing it with learned potentials", "space_group": "P4/mmm", "cell": {"a": 4.006, "c": 7.802}, "sites": [["Ti", "2g", 0, 0, 0.2656], ["Ir", "2e", 0, 0.5, 0.5], ["Ir", "2f", 0, 0.5, 0], ["Ir", "2h", 0.5, 0.5, 0.2629], ["B", "1c", 0.5, 0.5, 0]]}}, "values": {"formation_energy_eV_per_atom": -0.663, "energy_above_hull_meV_per_atom": 103, "cohesive_energy_eV_per_atom": 7.14, "band_gap_eV": 0.0, "states_at_fermi_level_per_eV_per_atom": 0.33, "unenhanced_sommerfeld_coefficient_mJ_per_K2_per_mol_of_atoms": 0.79, "density_g_per_cm3": 16.83, "volume_Å3_per_atom": 13.81, "magnetic_order": "none", "formation_energy_with_spin_orbit_eV_per_atom": -0.641, "band_gap_with_spin_orbit_eV": 0.0, "states_at_fermi_level_with_spin_orbit_per_eV_per_atom": 0.34, "dimensions_of_bonding": 3, "is_polar": false, "nearest_neighbours_Å": {"Ir–B": 2.0, "Ti–Ir": 2.7}, "neighbours": {"Ti": "12 Ir (4 at 2.70, 4 at 2.83 and 4 at 2.88 Å) [cuboctahedron]", "Ir1": "4 Ti at 2.70 Å and 8 Ir (4 at 2.72 and 4 at 2.83 Å) [cuboctahedron]", "Ir2": "2 B at 2.00 Å (180° apart), 8 Ir (4 at 2.83 and 4 at 2.86 Å) and 4 Ti at 2.88 Å", "Ir3": "1 B at 2.04 Å, 8 Ir (4 at 2.72 and 4 at 2.86 Å) and 4 Ti at 2.83 Å", "B": "6 Ir (4 at 2.00 and 2 at 2.04 Å) [BIr₆ octahedron]"}, "shortest_distances_of_other_pairs_Å": {"Ti–Ti": 3.65}, "lowest_mixture_of_other_formulas": [{"formula": "Ti4Ir12B", "space_group": "P4/mmm", "share_of_atoms": 0.885, "formation_energy_eV_per_atom": -0.791, "structure_is_from": "our own calculations"}, {"formula": "Ir4B3", "space_group": "Fmm2", "share_of_atoms": 0.073, "formation_energy_eV_per_atom": -0.26, "structure_is_from": "our own calculations"}, {"formula": "TiB2", "space_group": "P6/mmm", "share_of_atoms": 0.042, "formation_energy_eV_per_atom": -1.115, "structure_is_from": "the Materials Project"}], "energy_above_that_mixture_meV_per_atom": 103}, "notes_on_the_results": {"notes": ["Another structure of this formula, one built by analogy with a form of Ti₂Rh₆B, in space group Fm-3m, lies 98 meV per atom below the crystal. That structure has a formation energy of −0.761 eV per atom and 13.7 Å³ per atom, and is listed with 9 atoms in its primitive cell. On its own mesh of k-points, that structure's gap is zero in r²SCAN.", "The relaxed crystal is itself among the listed phases, one built by analogy with a form of Hf₂Ir₆B.", "No lower state came from starting with parallel spins."]}, "run_times": {"relaxation_and_ground_state": ["The learned potential PET-MAD, first guess at the structure, which DFT may not use (9 atoms): 10 s on 4 vCPUs (Intel Xeon).", "Our DFT code, r²SCAN single point, 5 runs (9 atoms): from 11 s (294 k-points, light settings) to 25 s (810 k-points) on 4 vCPUs (Intel Xeon), summing to 82 s.", "Our DFT code, r²SCAN relaxation (9 atoms, 294 k-points, 6 steps): 20 s on 4 vCPUs (Intel Xeon).", "Our DFT code, r²SCAN relaxation (9 atoms, 810 k-points, 3 steps): 11 s on 16 vCPUs (Intel Xeon).", "Our DFT code, r²SCAN single point with band energies (9 atoms, 384 k-points, bands at 178 k-points): 15 s on 16 vCPUs (Intel Xeon).", "Our DFT code, r²SCAN single point with density of states (9 atoms, 144 k-points, 1,152-point k-mesh for the density of states): 22 s on 4 vCPUs (Intel Xeon).", "Our DFT code, r²SCAN+SOC single point with density of states (9 atoms, 144 k-points, 1,152-point k-mesh for the density of states): 31 s on 16 vCPUs (Intel Xeon).", "Together these used 24 vCPU-minutes."]}}